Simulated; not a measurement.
{"formula": "Na2Cu4S3", "space_group": "C2/m", "property": "point defect", "of": {"defect": "S vacancy", "site": ["S", "4i", 0.3509, 0, 0.4554]}, "method": {"name": "r²SCAN supercell at one k-point, searched from several starting structures in PBEsol, corrected for its size, and set against HSE06's band edges", "program": "VASP 6.6.1, with our DFT code for the band edges and the permittivity, and pydefect 0.10.1 for the correction", "known_error": "Seven anion vacancies' levels were 0.6 eV from measured ones on average; formation energies were 0.5 eV off for Schottky and Frenkel pairs, nearly all in halides, and a like calculation of neutral oxygen vacancies was 0.8 eV off."}, "notes": ["The remaining notes are on the crystal's structure and ground state.", "r²SCAN puts Cu's and Ag's filled d levels too high, so such a compound's gap is typically 0.6 to 1.1 eV too narrow, and can close."], "caution": "Some of these results are doubtful; see the notes after them.", "structure": {"cell": {"a": 15.959, "b": 3.798, "c": 10.198, "beta": 107.92}, "sites": [["Na", "4i", 0.1688, 0, 0.3423], ["Na", "4i", 0.3122, 0, 0.1573], ["Cu", "4i", 0.0896, 0, 0.0079], ["Cu", "4i", 0.0863, 0, 0.5869], ["Cu", "4i", 0.475, 0, 0.8676], ["Cu", "4i", 0.4843, 0, 0.6178], ["S", "4i", 0.0282, 0, 0.7722], ["S", "4i", 0.3355, 0, 0.8859], ["S", "4i", 0.3509, 0, 0.4554]], "relaxed_in": "r²SCAN", "starting_structure": "a measured one from the Crystallography Open Database"}, "values": {"host_band_gap_eV": 0.78, "stable_charges": [0], "further_charges_may_be_stable": true, "transition_levels": [], "formation_energy_with_fermi_level_at_valence_band_top_eV": {"0": 1.6}, "formation_energy_with_fermi_level_in_mid_gap_eV": 1.6, "growth_for_these_energies": {"favours_the_defect": "most", "chemical_potentials_from_elements_at_0_K_eV": {"S": -0.75}, "in_equilibrium_with": ["the phases into which the crystal would decompose, in its place", "elemental Cu", "solid NaCu₅S₃ from our own calculations", "solid Na₃Cu₄S₄ from the Materials Project"]}}, "ground_state": {"method": "r²SCAN", "program": "our DFT code", "energy_above_hull_meV_per_atom": 19, "magnetic_order": "none"}, "notes_on_the_results": {"notes": ["Charges from +2 to 0 were calculated, in a supercell of 54 atoms whose images lie 9.8 Å apart. There, at one mean-value k-point, away from Γ, VASP relaxed seven defect structures with PBEsol, and then, with r²SCAN, the best at each charge that the defect held. A relaxation stops, often at its first step in the second functional, once it is predicted to gain under 4 meV more in the first or 8 meV in the second, and that gain is counted. One that runs out of steps may have up to 50 meV left. The size correction (after Kumagai and Oba) uses a static permittivity of 10.3 to 16.0 by axis, from our DFT code's perturbation theory with r²SCAN. That functional gives this crystal a direct gap of only 0.13 eV, so the permittivity is a rough one, from a coarse k-mesh that avoids the points of high symmetry. Of three sites it is on the one that is lowest at a charge of +2, by 0.17 and 0.25 eV in PBEsol. Its other charges were started only there, and on another site its levels may differ.", "Aligned by the mean electrostatic potential, HSE06's valence-band top lies 0.61 eV below r²SCAN's, and its conduction-band bottom 0.03 eV above r²SCAN's, whose gap is 0.14 eV with the supercell's settings. Unless it is said below, a deep level stays put while those edges move, so its depth changes by that edge's shift.", "The defect is neutral at every Fermi level, with no level in the gap.", "At a charge of 0, its 3 nearest Cu (at first 2.25 Å away) move about 0.15 Å inwards.", "These energies put the crystal 19 meV per atom above its competing phases of other formulas, which is within the functional's error, so it is taken as level with them, which narrows the chemical potentials' range or fixes them.", "No run was made at a negative charge, since the search stops where PBEsol shows no level of the defect's own for more electrons, so such a state isn't ruled out."]}, "run_times": {"this_property": ["Our DFT code, r²SCAN single point (18 atoms, 36 k-points): 15 s on 4 vCPUs (AMD EPYC).", "Our DFT code, HSE06 single point, 2 runs (18 atoms, 60 k-points): 3.0 to 3.8 min each on 16 vCPUs (AMD EPYC).", "Our DFT code, HSE06 single point with band energies (18 atoms, 60 k-points, bands at 5 k-points): 6.9 min on 16 vCPUs (AMD EPYC).", "Our DFT code, r²SCAN single point with band energies (18 atoms, 60 k-points, bands at 4 k-points): 18 s on 4 vCPUs (AMD EPYC).", "Our DFT code, r²SCAN DFPT permittivity and Born charges with their ground state (18 atoms, 36 k-points): 5.8 min on 16 vCPUs (AMD EPYC).", "Our DFT code, r²SCAN DFPT Γ-point phonons with their ground state (18 atoms, 36 k-points): 30 min on 16 vCPUs (AMD EPYC).", "pydefect, finite-size charge corrections, 5 runs: 2 to 3 s each on 4 vCPUs (AMD EPYC), summing to 14 s.", "Its runs, timed or not, include those on the perfect crystal, and any on an element, but not those behind its hull of competing phases."]}}